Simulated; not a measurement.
{"formula": "Tl2PuSbTe4", "space_group": "P2/m", "property": "magnetic ordering temperature, exchange couplings and magnons", "method": {"name": "r²SCAN linear response, with a classical Monte Carlo", "program": "The DFT code and UppASD 6.0.2", "known_error": "Our tests had too few crystals with such spins to give its error."}, "notes": ["These values belong to the calculated collinear order, which may well not be the real one, and another order would have others.", "The spins are turned slightly, with all the electrons free to relax, and the energy is mapped on E = −Σ J e·e over pairs of unit vectors, so a positive J favours parallel spins.", "The response is on a k-mesh of 96 points, with 92 empty bands and a smearing of 0.05 eV.", "The Curie–Weiss temperature is much rougher than an ordering temperature, and can have the wrong sign where couplings compete.", "With the same couplings, quantum spins S would have mean-field and Curie–Weiss temperatures (S + 1)/S times as large as these classical ones.", "The remaining notes are on the crystal's structure and ground state.", "A partly filled 5f shell has several states in r²SCAN, and a calculation can end in one that is up to 0.1 eV per atom above the lowest, with another gap and another ranking of the magnetic orders.", "Without spin–orbit coupling, a narrow gap in r²SCAN+rVV10 of a compound of Sb, Te, Hg or Tl can be too wide as well as too narrow.", "r²SCAN+rVV10 can choose the wrong magnetic order, or give one to a crystal that really has none."], "caution": "Some of these results are doubtful; see the notes after them.", "structure": {"cell": {"a": 7.806, "b": 4.498, "c": 8.301, "beta": 108.16}, "sites": [["Tl", "1a", 0, 0, 0], ["Tl", "1e", 0.5, 0.5, 0], ["Pu", "1f", 0, 0.5, 0.5], ["Sb", "1g", 0.5, 0, 0.5], ["Te", "2m", 0.243, 0, 0.7189], ["Te", "2n", 0.265, 0.5, 0.2831]], "relaxed_in": "r²SCAN+rVV10", "starting_structure": "a calculated one from the Alexandria database"}, "values": {"curie_temperature_K": null}, "ground_state": {"method": "r²SCAN+rVV10", "program": "dft", "energy_above_hull_meV_per_atom": 11, "magnetic_order": "ferromagnetic", "kind_of_order_is_decided_in_this_method": false}, "notes_on_the_results": {"notes": ["Because of the f moments of Pu, none of the figures below is given as a value.", "In this calculation it is an insulator, with a gap of 0.44 eV. That is judged on a k-mesh, between whose points so narrow a gap may close. Its spins are Pu 5.00 μB, with what they induce around them. Spin–orbit coupling is left out, and the functional describes the f moments of Pu badly, so what follows may be far from the truth.", "The chief couplings in meV, each with the first atom's number of such neighbours: Pu–Pu +2.38 (2 at 4.50 Å), −0.19 (4 at 9.01 Å), +0.16 (2 at 9.01 Å), −0.10 (2 at 9.46 Å). They are chosen by strength, number and nearness, and the strongest left out is Pu–Pu −0.79 (4 at 13.05 Å), +0.10 (2 at 13.05 Å).", "All of one atom's couplings add up to: Pu +4.18 meV. The model fades them out between 7 and 14 Å, and each sum is of the faded ones, though the chief couplings are given whole.", "Cooled in UppASD, the model ends in another collinear order, 0.90 meV per spin below this order. That gain is 30.0% of the cooled state's energy. In that state the Pu–Pu pairs at 9.01 Å that are parallel in this order have a mean cosine of −0.33, and the Pu–Pu pairs at 13.05 Å that are parallel in this order have a mean cosine of −1.00.", "In a classical Monte Carlo (UppASD) the cooled state orders at 12 K, against 23 K in mean field. That state isn't the collinear order that was calculated. Couplings from small turns may not hold so far from the calculated order, so they suggest only that turning some spins would lower it. The Curie–Weiss temperature is +16 K for these classical spins.", "In our tests this response put near neighbours' couplings up to about 4 meV too far in favour of the order that it started from. With couplings as weak as these, that can decide whether the order is stable, and raise its temperature and its magnons' energies and speeds.", "The remaining notes are on the crystal's structure and ground state.", "The ground state's moments on plutonium are the spins alone, without the orbital moments that spin–orbit coupling brings. The real moments on plutonium, and their order, may be quite different, or they may vanish.", "The magnetic order is undecided, since the states that were compared may fill their orbitals differently."]}, "run_times": {"this_property": ["r²SCAN single point (8 atoms, 54 k-points, spin-polarised, light settings): 63 s on 4 vCPUs (Intel Xeon).", "r²SCAN single point with exchange couplings (8 atoms, 96 k-points, spin-polarised): 2.7 min on 32 vCPUs (Intel Xeon).", "UppASD, classical Heisenberg Monte Carlo temperature scan with the model's ground state (1 spin and 21 couplings per cell, supercells of some thousands of spins): 36 s on 16 vCPUs (AMD EPYC).", "Together these used 1.7 vCPU-hours."]}}